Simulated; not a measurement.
{"formula": "La2RhIrP2O2", "space_group": "P-4m2", "property": "plasma frequency and Fermi velocity", "method": {"name": "r²SCAN", "program": "The DFT code and BoltzTraP2 26.3.1", "known_error": "In our tests on 28 metals, its plasma frequencies missed the measured ones by 13% in the median and were mostly too high, most of all in the magnets Fe and FeSn, at 1.7 and 2.6 times the measured."}, "notes": ["BoltzTraP2 interpolated the bands from 918 irreducible k-points. The sums over the Fermi surface are at 300 K, without spin–orbit coupling. The plasma frequency is Drude's, unscreened. All electrons are taken to have one mean free path λ, which isn't calculated. Correlations that make electrons heavier are left out."], "structure": {"cell": {"a": 4.019, "c": 8.619}, "sites": [["La", "2g", 0, 0.5, 0.3554], ["Rh", "1a", 0, 0, 0], ["Ir", "1b", 0.5, 0.5, 0], ["P", "2g", 0, 0.5, 0.8565], ["O", "1c", 0.5, 0.5, 0.5], ["O", "1d", 0, 0, 0.5]], "relaxed_in": "r²SCAN", "starting_structure": "a calculated one from the Open Quantum Materials Database"}, "values": {"plasma_frequency_eV": 3.3, "rms_fermi_velocity_1e5_m_per_s": 3.97, "resistivity_times_mean_free_path_1e-16_ohm_m2": 20.5, "lowest_plasma_frequency_eV": 0.24, "highest_plasma_frequency_eV": 4.04, "resistivity_times_mean_free_path_along_best_axis_1e-16_ohm_m2": 13.7, "resistivity_times_mean_free_path_along_worst_axis_1e-16_ohm_m2": null}, "ground_state": {"method": "r²SCAN", "program": "dft", "energy_above_hull_meV_per_atom": 0, "magnetic_order": "none"}, "notes_on_the_results": {"notes": ["The plasma frequency is 4.04 eV in the ab plane and 0.24 along c, with a root mean square of 3.30. On their own k-mesh, these sums have 0.46 states per eV and atom at the Fermi level.", "The resistivity times λ is 13.7 × 10⁻¹⁶ Ω m² in the ab plane and 2900 along c, with a harmonic mean of 20.5. A product of over 999 isn't given as a value, since it is only rough, and the k-mesh's noise can make it far too low."]}, "run_times": {"this_property": ["r²SCAN single point with band energies, 2 runs (8 atoms, 294 k-points): 24 s (bands at 65 k-points) and 31 s (bands at 147 k-points) on 4 vCPUs (AMD EPYC).", "r²SCAN single point with band energies, 5 runs (8 atoms, 294 k-points): from 15 s (bands at 320 k-points) to 31 s (bands at 918 k-points) on 16 vCPUs (AMD EPYC), summing to 96 s.", "BoltzTraP2, band interpolation and Boltzmann transport, 4 runs (8 atoms, 4 bands): from 5 s (65 irreducible k-points) to 13 s (918 irreducible k-points) on 4 vCPUs (AMD EPYC), summing to 29 s.", "Together these used 31 vCPU-minutes."]}}